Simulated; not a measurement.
{"material": "amorphous Sc₀.₇La₀.₃O₁.₅ on monolayer WS₂", "family": "amorphous insulators on monolayer channels", "design": {"channel": "WS2", "host": "Sc", "guest": "La", "share": 0.3, "nitrogen": 0}, "what": "one periodic stack of amorphous Sc₀.₇La₀.₃O₁.₅ and monolayer WS₂, with two interfaces", "formula": "La13Sc31W12H8O70S24", "method": "A stack is periodic, with one perfect trigonal prismatic sheet of 12 formula units between the two faces of a film of the insulator. The film was melted and quenched alone by the learned potential PET-MAD, with every mass set to 25 u, and four hydrogens on each face, which extra anions balance (two H₂O in an oxide). Restraints kept it within 21 Å, the anions apart, and each hydrogen on an anion near its face. That potential, with D3's dispersion, laid the sheet on the film and set the stack's height. Then r²SCAN+rVV10 relaxed its atoms for up to about eight steps at Γ, and r²SCAN at one other k-point lined up the sheet and the film's middle by the potentials at their atoms. The insulator's edges are medians over 6 cells of the glass alone, which PET-MAD quenched and r²SCAN relaxed. They are from PBE0 with 1/ε∞ of exact exchange, in one snapshot of PET-MAD's zero-point and 300 K vibrations. The sheet is cut from the 2H crystal, as r²SCAN+rVV10 relaxes that. Its edges are the free sheet's in HSE06, each moved as spin–orbit coupling moves r²SCAN's. The code is our DFT code, but for the crystal, the spin–orbit shifts and the glass's ε∞, which are VASP's.", "check_against_measurements": {"summary": "This method failed its check, against 20 barriers for holes by photoemission on MoS₂ and WS₂ of one or more layers. A change of insulator was 1.31 eV off (root mean square), where 0.5 was allowed and predicting no change gives 1.28. The values were 1.0 eV off, and the worst, one each of TiO₂ and ZnO, 2.5 eV. Three changes of channel on silica were 0.95 eV off, against 0.57. Six conduction edges by internal photoemission were from 0.4 eV too low to 1.4 eV too high. These figures are from before hydrogen was tethered to the anions in the melt. The channel's gap, which the barrier for electrons subtracts, is unchecked, as are the density, the permittivity and the bonds.", "properties": {}}, "caveats": ["The barriers rest on the dipoles of the film's faces, which the potential and the assumed amount of hydrogen set, and the standard errors leave that out. The potential feels no long-range field, and nothing keeps a film unpolarised. So a stack's barriers are for the film's middle, between faces whose own can differ by 2 eV. An insulator that is grown on a sheet may meet it quite differently, and its screening of the sheet's gap isn't included.", "A stack has a gap if r²SCAN gives it over 0.3 eV at its one k-point. The others are averaged in, and the mean is unsound if they are the majority.", "By our own rule, a cell is partly crystallised if its cations' strongest Bragg peak is over half a perfect crystal's. Glassy ones have 0.15 to 0.4 of it, and some lie between.", "The hybrid's gaps of these glasses can miss those of real films by about 2 eV either way. Silica's is 9.9 eV against a measured 8.9 (Afanas'ev and Stesmans, 2000).", "The quick quench leaves defects in some films, such as molecules of water, or silicon with under four anions."], "this_stack": {"electron_barrier_ev": 3.269, "hole_barrier_ev": 0.38, "r2scan_gap_at_one_k_point_ev": 1.788}, "mean_of_all_stacks": {"electron_barrier_ev": 3.158, "hole_barrier_ev": 0.491, "percent_with_a_gap": 100.0}, "partly_crystallised": false, "strongest_bragg_peak_of_the_cations": 0.244, "closest_pair_across_without_hydrogen": {"atoms": "S–O", "angstrom": 2.98}, "hydrogens_on_no_anion": 0, "oxygens_with_two_or_more_hydrogens": 0, "quench_ps": 14.4, "structure_from_learned_potential": {"lattice_angstrom": [[10.97, 0.0, 0.0], [-5.485, 9.5, 0.0], [0.0, 0.0, 24.267]], "sites_fractional": [["W", 0.1545, 0.6393, 0.0688], ["S", 0.8229, 0.3062, 0.0045], ["S", 0.8223, 0.3059, 0.1335], ["W", 0.3216, 0.9721, 0.0683], ["S", 0.9876, 0.64, 0.0051], ["S", 0.9885, 0.6375, 0.1344], ["W", 0.1537, 0.1382, 0.0688], ["S", 0.8206, 0.8038, 0.0079], ["S", 0.821, 0.8051, 0.1352], ["W", 0.3215, 0.4732, 0.0683], ["S", 0.9866, 0.1368, 0.0048], ["S", 0.9905, 0.1407, 0.134], ["W", 0.4886, 0.8068, 0.0691], ["S", 0.155, 0.4724, 0.0041], ["S", 0.1561, 0.4734, 0.1329], ["W", 0.4906, 0.3059, 0.0677], ["S", 0.15, 0.9685, 0.0058], ["S", 0.157, 0.974, 0.1338], ["W", 0.6541, 0.6371, 0.0704], ["S", 0.3218, 0.3057, 0.0038], ["S", 0.3233, 0.3058, 0.1307], ["W", 0.8217, 0.9727, 0.0706], ["S", 0.4895, 0.6396, 0.0051], ["S", 0.4868, 0.6386, 0.1332], ["W", 0.6565, 0.1389, 0.0687], ["S", 0.3219, 0.8057, 0.0039], ["S", 0.3209, 0.8062, 0.1332], ["W", 0.8218, 0.4722, 0.0693], ["S", 0.4895, 0.1377, 0.0036], ["S", 0.4887, 0.1388, 0.1321], ["W", 0.9877, 0.8039, 0.0711], ["S", 0.6566, 0.4744, 0.0045], ["S", 0.6538, 0.47, 0.1337], ["W", 0.9886, 0.3055, 0.0691], ["S", 0.6572, 0.9717, 0.005], ["S", 0.6545, 0.9732, 0.1344], ["O", 0.2838, 0.0803, 0.8961], ["O", 0.7934, 0.4006, 0.5802], ["O", 0.6096, 0.3005, 0.4595], ["O", 0.1319, 0.7546, 0.3705], ["O", 0.8979, 0.1883, 0.3898], ["La", 0.2625, 0.1953, 0.4988], ["Sc", 0.3444, 0.8303, 0.3703], ["O", 0.9316, 0.5688, 0.708], ["O", 0.0486, 0.9062, 0.6996], ["O", 0.5351, 0.9837, 0.3975], ["O", 0.2961, 0.2407, 0.6294], ["O", 0.5348, 0.8142, 0.7762], ["O", 0.6933, 0.6055, 0.3905], ["La", 0.3418, 0.3871, 0.706], ["O", 0.7773, 0.1777, 0.4948], ["Sc", 0.43, 0.543, 0.3648], ["O", 0.3512, 0.211, 0.7527], ["Sc", 0.0245, 0.6392, 0.3022], ["Sc", 0.3779, 0.1136, 0.6216], ["La", 0.0343, 0.0731, 0.6286], ["O", 0.5296, 0.863, 0.6654], ["O", 0.4303, 0.7073, 0.5419], ["O", 0.5003, 0.6475, 0.4354], ["O", 0.2562, 0.3668, 0.2492], ["O", 0.5935, 0.2274, 0.8422], ["Sc", 0.5466, 0.2892, 0.7719], ["O", 0.3388, 0.9477, 0.7988], ["O", 0.0832, 0.641, 0.5667], ["Sc", 0.8461, 0.7613, 0.4396], ["O", 0.7984, 0.9156, 0.4476], ["O", 0.081, 0.1698, 0.7203], ["Sc", 0.2931, 0.2568, 0.3115], ["O", 0.23, 0.3791, 0.354], ["La", 0.6069, 0.6659, 0.5773], ["O", 0.8968, 0.2071, 0.6269], ["O", 0.3411, 0.6599, 0.3442], ["La", 0.3455, 0.4874, 0.8625], ["O", 0.0759, 0.0797, 0.4278], ["La", 0.3388, 0.6332, 0.2527], ["O", 0.0992, 0.5181, 0.2737], ["O", 0.8335, 0.6732, 0.6146], ["La", 0.2463, 0.8685, 0.5171], ["O", 0.1237, 0.0761, 0.3181], ["O", 0.4366, 0.8917, 0.2754], ["O", 0.434, 0.3298, 0.3842], ["O", 0.1269, 0.4508, 0.4713], ["O", 0.3258, 0.9786, 0.6844], ["O", 0.1353, 0.8002, 0.2543], ["Sc", 0.0528, 0.3685, 0.3316], ["O", 0.9655, 0.4697, 0.3719], ["Sc", 0.0721, 0.599, 0.4358], ["Sc", 0.7362, 0.7081, 0.3183], ["O", 0.8403, 0.0472, 0.7981], ["Sc", 0.6979, 0.0107, 0.6244], ["O", 0.1253, 0.2366, 0.8612], ["Sc", 0.6576, 0.8557, 0.8461], ["O", 0.296, 0.0286, 0.4433], ["La", 0.5876, 0.8871, 0.4752], ["O", 0.2415, 0.7127, 0.7186], ["O", 0.0678, 0.9663, 0.8074], ["O", 0.8562, 0.9107, 0.8904], ["Sc", 0.5759, 0.4696, 0.4509], ["Sc", 0.0741, 0.0451, 0.8781], ["Sc", 0.9171, 0.9379, 0.7493], ["O", 0.6365, 0.3974, 0.7033], ["O", 0.4149, 0.4342, 0.5061], ["O", 0.9097, 0.327, 0.781], ["Sc", 0.6446, 0.2334, 0.5385], ["La", 0.6628, 0.0545, 0.3111], ["Sc", 0.7259, 0.1516, 0.8085], ["O", 0.3365, 0.0245, 0.3388], ["O", 0.5309, 0.6033, 0.2943], ["O", 0.3851, 0.1891, 0.2489], ["La", 0.097, 0.5765, 0.782], ["O", 0.8202, 0.592, 0.2819], ["Sc", 0.8832, 0.5981, 0.5424], ["Sc", 0.9336, 0.1168, 0.4657], ["O", 0.7491, 0.902, 0.3168], ["Sc", 0.3327, 0.5694, 0.4845], ["Sc", 0.4834, 0.1683, 0.3953], ["O", 0.1767, 0.9674, 0.5877], ["O", 0.6687, 0.2448, 0.3548], ["O", 0.8037, 0.938, 0.6777], ["O", 0.0559, 0.182, 0.5344], ["O", 0.7616, 0.7351, 0.7537], ["O", 0.6021, 0.9971, 0.8676], ["Sc", 0.9381, 0.0328, 0.3506], ["Sc", 0.1455, 0.9549, 0.3813], ["Sc", 0.8029, 0.3115, 0.4202], ["O", 0.5064, 0.4593, 0.7948], ["O", 0.5429, 0.6744, 0.8798], ["Sc", 0.6196, 0.7783, 0.7115], ["Sc", 0.2228, 0.009, 0.7521], ["La", 0.995, 0.3752, 0.5508], ["O", 0.294, 0.7385, 0.4505], ["O", 0.8954, 0.4714, 0.4784], ["Sc", 0.0387, 0.2423, 0.7876], ["O", 0.9295, 0.8372, 0.3637], ["La", 0.109, 0.758, 0.6526], ["Sc", 0.4449, 0.0402, 0.8657], ["La", 0.7902, 0.3147, 0.6786], ["O", 0.4282, 0.1292, 0.5412], ["O", 0.9291, 0.1844, 0.2854], ["O", 0.6033, 0.1337, 0.6139], ["O", 0.0169, 0.758, 0.4747], ["O", 0.5568, 0.596, 0.6701], ["O", 0.7111, 0.9076, 0.5608], ["Sc", 0.4303, 0.8974, 0.7297], ["Sc", 0.7651, 0.6055, 0.6928], ["O", 0.2152, 0.4441, 0.7764], ["O", 0.7248, 0.6177, 0.503], ["Sc", 0.3098, 0.9708, 0.2591], ["O", 0.6197, 0.1395, 0.7414], ["O", 0.2048, 0.6008, 0.8705], ["H", 0.75, 0.4942, 0.2874], ["H", 0.4072, 0.2406, 0.2148], ["H", 0.2513, 0.329, 0.213], ["H", 0.9651, 0.1846, 0.2491], ["H", 0.8276, 0.8374, 0.9177], ["H", 0.3249, 0.1506, 0.9246], ["H", 0.2072, 0.644, 0.9053], ["H", 0.5905, 0.5517, 0.7965]]}, "structure_after_r2scan": {"lattice_angstrom": [[10.97, 0.0, 0.0], [-5.485, 9.5, 0.0], [0.0, 0.0, 24.267]], "sites_fractional": [["W", 0.1409, 0.5911, 0.0675], ["S", 0.8088, 0.2585, 0.0032], ["S", 0.8083, 0.2569, 0.1327], ["W", 0.308, 0.9257, 0.0675], ["S", 0.9741, 0.5918, 0.0036], ["S", 0.9757, 0.5901, 0.1337], ["W", 0.1411, 0.0906, 0.0679], ["S", 0.8079, 0.7558, 0.0051], ["S", 0.8079, 0.7584, 0.1339], ["W", 0.3079, 0.4267, 0.0683], ["S", 0.9752, 0.0915, 0.0033], ["S", 0.9756, 0.092, 0.1328], ["W", 0.4768, 0.7591, 0.0673], ["S", 0.1417, 0.4254, 0.0028], ["S", 0.1409, 0.4256, 0.1328], ["W", 0.4762, 0.2588, 0.0676], ["S", 0.1379, 0.9215, 0.004], ["S", 0.143, 0.9261, 0.1335], ["W", 0.6411, 0.5906, 0.0692], ["S", 0.3087, 0.2606, 0.0041], ["S", 0.3083, 0.2581, 0.1313], ["W", 0.8085, 0.9247, 0.0682], ["S", 0.4759, 0.5911, 0.0036], ["S", 0.4743, 0.5925, 0.1332], ["W", 0.6422, 0.0903, 0.0676], ["S", 0.309, 0.7588, 0.0028], ["S", 0.3086, 0.759, 0.1311], ["W", 0.8086, 0.4247, 0.0685], ["S", 0.4759, 0.0916, 0.0026], ["S", 0.4754, 0.0916, 0.132], ["W", 0.9749, 0.757, 0.0697], ["S", 0.6429, 0.4262, 0.0036], ["S", 0.6415, 0.4236, 0.1334], ["W", 0.9757, 0.2587, 0.0679], ["S", 0.6435, 0.9245, 0.0025], ["S", 0.6423, 0.9249, 0.1328], ["O", 0.2653, 0.0801, 0.9005], ["O", 0.7886, 0.4086, 0.5798], ["O", 0.6123, 0.3107, 0.459], ["O", 0.1357, 0.766, 0.372], ["O", 0.9137, 0.2047, 0.3913], ["La", 0.2661, 0.2005, 0.4999], ["Sc", 0.3482, 0.8524, 0.3832], ["O", 0.9191, 0.5756, 0.7094], ["O", 0.0344, 0.9109, 0.7009], ["O", 0.5453, 0.0051, 0.406], ["O", 0.2971, 0.2498, 0.6296], ["O", 0.5277, 0.827, 0.7794], ["O", 0.6877, 0.6277, 0.3857], ["La", 0.3429, 0.3955, 0.7049], ["O", 0.783, 0.1891, 0.4961], ["Sc", 0.4665, 0.5994, 0.3615], ["O", 0.3455, 0.2271, 0.76], ["Sc", 0.0443, 0.6526, 0.303], ["Sc", 0.3785, 0.1223, 0.6223], ["La", 0.0278, 0.0788, 0.6294], ["O", 0.5215, 0.8789, 0.6689], ["O", 0.4233, 0.7057, 0.5439], ["O", 0.5051, 0.6687, 0.4386], ["O", 0.2841, 0.3984, 0.2438], ["O", 0.5894, 0.2455, 0.8452], ["Sc", 0.5432, 0.303, 0.7733], ["O", 0.334, 0.9682, 0.801], ["O", 0.0783, 0.6474, 0.5685], ["Sc", 0.8489, 0.7743, 0.438], ["O", 0.8042, 0.9275, 0.4497], ["O", 0.0776, 0.1705, 0.7223], ["Sc", 0.3168, 0.2955, 0.311], ["O", 0.2669, 0.4351, 0.3504], ["La", 0.6039, 0.6673, 0.576], ["O", 0.8922, 0.2166, 0.6283], ["O", 0.4035, 0.7385, 0.3391], ["La", 0.3429, 0.4984, 0.8566], ["O", 0.0839, 0.0916, 0.4279], ["La", 0.3485, 0.6632, 0.2517], ["O", 0.1155, 0.528, 0.2781], ["O", 0.8269, 0.6803, 0.6145], ["La", 0.244, 0.873, 0.5203], ["O", 0.1509, 0.1079, 0.3201], ["O", 0.4873, 0.9423, 0.2481], ["O", 0.443, 0.3374, 0.3821], ["O", 0.1219, 0.4558, 0.4698], ["O", 0.3191, 0.9945, 0.6876], ["O", 0.1877, 0.799, 0.2535], ["Sc", 0.067, 0.3851, 0.3378], ["O", 0.9707, 0.4836, 0.3723], ["Sc", 0.0681, 0.6094, 0.4376], ["Sc", 0.7561, 0.7292, 0.3131], ["O", 0.8348, 0.0584, 0.8025], ["Sc", 0.6935, 0.02, 0.6273], ["O", 0.122, 0.2476, 0.8615], ["Sc", 0.6463, 0.8695, 0.8496], ["O", 0.3013, 0.0268, 0.4411], ["La", 0.5924, 0.8962, 0.4803], ["O", 0.2315, 0.7284, 0.7226], ["O", 0.0564, 0.9706, 0.8092], ["O", 0.844, 0.9119, 0.8939], ["Sc", 0.5759, 0.4783, 0.447], ["Sc", 0.0601, 0.0524, 0.8781], ["Sc", 0.9048, 0.9439, 0.7512], ["O", 0.6212, 0.4044, 0.7016], ["O", 0.4162, 0.4399, 0.502], ["O", 0.9033, 0.3361, 0.7814], ["Sc", 0.6438, 0.2418, 0.5374], ["La", 0.6638, 0.0527, 0.3138], ["Sc", 0.7217, 0.1672, 0.8112], ["O", 0.3553, 0.0224, 0.3373], ["O", 0.5542, 0.6339, 0.2876], ["O", 0.4024, 0.2111, 0.2507], ["La", 0.0828, 0.5824, 0.7831], ["O", 0.8459, 0.6159, 0.277], ["Sc", 0.8803, 0.6073, 0.5419], ["Sc", 0.9407, 0.1287, 0.4667], ["O", 0.7726, 0.9221, 0.3135], ["Sc", 0.3308, 0.5732, 0.4839], ["Sc", 0.4943, 0.1792, 0.3947], ["O", 0.1746, 0.9754, 0.5893], ["O", 0.6787, 0.2534, 0.3544], ["O", 0.7935, 0.9482, 0.6816], ["O", 0.0603, 0.1926, 0.5359], ["O", 0.7481, 0.741, 0.7557], ["O", 0.594, 0.0131, 0.8711], ["Sc", 0.9574, 0.0554, 0.3495], ["Sc", 0.157, 0.9719, 0.3796], ["Sc", 0.8092, 0.3192, 0.4205], ["O", 0.5139, 0.483, 0.7936], ["O", 0.5276, 0.6916, 0.8867], ["Sc", 0.6075, 0.7877, 0.7129], ["Sc", 0.2129, 0.025, 0.7529], ["La", 0.9923, 0.3843, 0.5519], ["O", 0.2895, 0.74, 0.4542], ["O", 0.8919, 0.4793, 0.4789], ["Sc", 0.0338, 0.251, 0.7871], ["O", 0.943, 0.855, 0.3626], ["La", 0.0999, 0.7678, 0.6547], ["Sc", 0.4379, 0.0579, 0.8673], ["La", 0.7808, 0.3248, 0.6784], ["O", 0.4257, 0.1322, 0.5406], ["O", 0.9526, 0.2063, 0.2881], ["O", 0.599, 0.1444, 0.6149], ["O", 0.015, 0.7649, 0.4762], ["O", 0.552, 0.608, 0.6696], ["O", 0.7102, 0.9138, 0.5654], ["Sc", 0.4221, 0.9122, 0.7333], ["Sc", 0.7546, 0.6145, 0.6929], ["O", 0.2074, 0.4513, 0.7736], ["O", 0.7251, 0.6264, 0.4995], ["Sc", 0.3418, 0.9922, 0.2566], ["O", 0.6135, 0.1538, 0.7444], ["O", 0.1967, 0.6052, 0.8712], ["H", 0.7759, 0.5169, 0.2796], ["H", 0.4678, 0.278, 0.2247], ["H", 0.296, 0.3558, 0.2112], ["H", 0.9949, 0.2153, 0.2524], ["H", 0.8138, 0.8224, 0.9114], ["H", 0.3075, 0.1648, 0.9227], ["H", 0.2413, 0.6832, 0.8963], ["H", 0.5989, 0.5755, 0.7904]]}, "definitions": "The barrier for holes is the channel's valence edge less the insulator's, and that for electrons is the insulator's conduction edge less the channel's. By our own rule, the glass's valence edge passes over one filled level for every 20 anions, which in oxides usually puts it 0.2 to 0.7 eV under the highest, and with nitrogen can put it further. Its conduction edge passes over up to as many empty levels that are spread over fewer than ten atoms.", "run_times": ["r²SCAN and HSE06 on the channel in our DFT code, 2 runs (3 to 12 atoms): 22 to 28 s each on 16 vCPUs (AMD EPYC, Intel Xeon).", "melt, quench and vibrations of the glass with PET-MAD, 6 runs (100 atoms): 1,862 to 2,457 s each on 4 vCPUs (AMD EPYC).", "r²SCAN relaxation of the glass in our DFT code, 6 runs (100 atoms): 125 to 607 s each on 16 vCPUs (AMD EPYC, Intel Xeon).", "levels of the glass in our DFT code, once with HSE06 and twice with dielectric-dependent PBE0, 6 runs (100 atoms): 281 to 528 s each on 16 vCPUs (AMD EPYC).", "melt and quench of the film with PET-MAD, 16 runs (122 atoms): 1,379 to 2,052 s each on 4 vCPUs (AMD EPYC, Intel Xeon).", "relaxation of the sheet on the film with PET-MAD and D3, 16 runs (158 atoms): 393 to 631 s each on 4 vCPUs (AMD EPYC).", "r²SCAN+rVV10 relaxation of the stack in our DFT code, 16 runs (158 atoms): 63 to 123 s each on 16 vCPUs (AMD EPYC, Intel Xeon)."]}